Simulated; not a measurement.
{"formula": "CuTaO3F", "space_group": "P-1", "property": "electronic permittivity and Born charges", "method": {"name": "HSE06 perturbation theory, with the ions held, on the structure from r²SCAN, in its magnetic order", "program": "dft", "known_error": "In our tests of HSE06 on 15 magnetic insulators, beside four in which it gave no value or didn't finish, the electronic permittivity was typically 6% from the measured one, and no crystal's mean error was much over 10%, except in two compounds of Eu, whose values were 20 and 51% too high."}, "notes": ["The indices and the reflectance, at normal incidence, hold well below the gap and above the vibrations, and the polarisability is by Clausius and Mossotti's relation. A single permittivity is a mean over directions, and the single index and the reflectance follow from the mean electronic permittivity. The principal indices are listed lowest first, and the birefringence is their spread.", "Tensors have x along a and y in the plane of a and b, and a Born tensor is that of the atom at its site's listed position, with a row for each direction of the field. An element's sites are numbered in the structure's order.", "The structure's stability wasn't tested in HSE06.", "The values leave out spin–orbit coupling.", "The remaining notes are on the crystal's structure and ground state.", "r²SCAN can choose the wrong magnetic order, or give one to a crystal that really has none."], "caution": "The crystal's structure or ground state is in some doubt; see the notes after the results.", "structure": {"cell": {"a": 3.791, "b": 6.617, "c": 6.583, "alpha": 66.67, "beta": 86.54, "gamma": 81.37}, "sites": [["Cu", "2i", 0.2142, 0.3578, 0.1912], ["Ta", "2i", 0.2364, 0.1621, 0.781], ["O", "2i", 0.1773, 0.3944, 0.8886], ["O", "2i", 0.225, 0.3096, 0.4882], ["O", "2i", 0.2513, 0.9169, 0.144], ["F", "2i", 0.3335, 0.8535, 0.7586]], "relaxed_in": "r²SCAN", "starting_structure": "a calculated one from the Open Quantum Materials Database"}, "values": {"electronic_permittivity": 3.7, "refractive_index": 1.92, "principal_refractive_indices": [1.812, 1.934, 2.017], "birefringence": 0.204, "reflectance_below_the_gap": 0.1, "electronic_polarisability_Å3_per_formula_unit": 8.47, "electronic_permittivity_tensor": [[3.58, -0.2, 0.1], [-0.2, 3.52, 0.19], [0.1, 0.19, 4.0]], "born_charges_e": [{"site": "Cu", "mean": 2.28, "tensor": [[1.88, -0.34, 0.23], [-0.51, 2.22, 0.22], [0.21, 0.34, 2.72]]}, {"site": "Ta", "mean": 5.78, "tensor": [[6.28, -0.31, 0.01], [0.03, 5.45, 0.3], [0.05, 0.27, 5.6]]}, {"site": "O1", "mean": -2.14, "tensor": [[-1.31, 0.23, -0.07], [0.2, -3.29, -0.86], [-0.18, -0.91, -1.81]]}, {"site": "O2", "mean": -1.89, "tensor": [[-0.85, 0.03, -0.1], [0.02, -0.85, -0.14], [-0.11, 0.11, -3.96]]}, {"site": "O3", "mean": -2.63, "tensor": [[-4.74, 0.06, -0.01], [-0.01, -1.31, 0.45], [0, 0.41, -1.83]]}, {"site": "F", "mean": -1.4, "tensor": [[-1.26, 0.33, -0.06], [0.27, -2.21, 0.03], [0.03, -0.22, -0.72]]}]}, "ground_state": {"method": "r²SCAN", "program": "dft", "energy_above_hull_meV_per_atom": 51, "magnetic_order": "antiferromagnetic"}, "notes_on_the_results": {"notes": ["The remaining notes are on the crystal's structure and ground state.", "Without a U, the gap in r²SCAN of a compound with moments on an open d shell can be several times too narrow."]}, "run_times": {"this_property": ["HSE06 single point (24 atoms, 20 k-points, spin-polarised): 2.1 min on 16 vCPUs (Intel Xeon).", "HSE06 DFPT permittivity and Born charges with their ground state (24 atoms, 20 k-points, further k-points of its own for the field's response, spin-polarised): 10 min on 32 vCPUs (Intel Xeon).", "Together these used 6.0 vCPU-hours."]}}